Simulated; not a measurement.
{"formula": "MgFeF6", "space_group": "P-1", "property": "infrared spectrum", "method": {"name": "r²SCAN+U (U = 2.5 eV on Fe), from the harmonic vibrations at Γ and the Born charges, with those charges from Berry phases, and with the electronic permittivity in HSE06", "program": "dft", "known_error": "In our tests of r²SCAN on 200 measured infrared and Raman lines of 41 crystals, half of the frequencies were within 1.6% and nine in ten within 7%, soft ones worst, but no intensity was compared with a measurement; none of those tests was on a magnet."}, "notes": ["In our tests HSE06's electronic permittivity was 5% below the measured one in MnO, and 7 to 25% below PBEsol+U's in four oxides.", "By symmetry, the optical modes are 9Ag, seen in Raman spectra alone; and 12Au, seen in infrared spectra alone.", "Only a few kinds of bond are examined in naming a mode's motion, so it may also stretch others.", "The lines are at their harmonic, transverse frequencies. Stability away from Γ wasn't calculated. Intensities are areas, averaged over directions and for a mole of the formula as it's written. A relative one has the largest as 100, and is null where symmetry forbids the line. Only the main shares of the kinetic energy are given.", "The remaining notes are on the crystal's structure and ground state.", "In our tests on five chlorides and bromides, the gap in r²SCAN with a U was up to 1.5 eV too narrow. We have tested no fluoride, whose gap may be several eV too narrow.", "r²SCAN+U can choose the wrong magnetic order, or give one to a crystal that really has none.", "With a U, an order of the d orbitals can distort a crystal far more than it really does."], "structure": {"cell": {"a": 4.94, "b": 4.984, "c": 5.225, "alpha": 63.48, "beta": 62.36, "gamma": 61.61}, "sites": [["Mg", "1a", 0, 0, 0], ["Fe", "1h", 0.5, 0.5, 0.5], ["F", "2i", 0.1473, 0.3828, 0.7374], ["F", "2i", 0.2539, 0.862, 0.2518], ["F", "2i", 0.3889, 0.7343, 0.7356]], "relaxed_in": "r²SCAN+U (U = 2.5 eV on Fe)", "starting_structure": "a calculated one from the Materials Project"}, "values": {"infrared_active_lines": 12, "strongest_line_cm-1": 537, "its_intensity_km_per_mol": 677, "total_intensity_km_per_mol": 2741, "highest_polar_longitudinal_frequency_cm-1": 710, "lines": [{"frequency_cm-1": 117, "symmetry": "Ag", "relative_intensity": null, "raman_active": true, "kinetic_energy": "F 100%"}, {"frequency_cm-1": 127, "symmetry": "Ag", "relative_intensity": null, "raman_active": true, "kinetic_energy": "F 100%"}, {"frequency_cm-1": 172, "symmetry": "Au", "relative_intensity": 10, "raman_active": false, "kinetic_energy": "F 94%"}, {"frequency_cm-1": 187, "symmetry": "Ag", "relative_intensity": null, "raman_active": true, "kinetic_energy": "F 100%"}, {"frequency_cm-1": 188, "symmetry": "Au", "relative_intensity": 1, "raman_active": false, "kinetic_energy": "F 94%"}, {"frequency_cm-1": 196, "symmetry": "Ag", "relative_intensity": null, "raman_active": true, "kinetic_energy": "F 100%", "motion": "stretches Fe–F and Mg–F"}, {"frequency_cm-1": 203, "symmetry": "Au", "relative_intensity": 19, "raman_active": false, "kinetic_energy": "F 76%, Mg 23%"}, {"frequency_cm-1": 251, "symmetry": "Au", "relative_intensity": 40, "raman_active": false, "kinetic_energy": "Mg 48%, F 39%"}, {"frequency_cm-1": 264, "symmetry": "Au", "relative_intensity": 26, "raman_active": false, "kinetic_energy": "F 53%, Mg 33%"}, {"frequency_cm-1": 276, "symmetry": "Au", "relative_intensity": 21, "raman_active": false, "kinetic_energy": "F 65%, Fe 24%"}, {"frequency_cm-1": 291, "symmetry": "Ag", "relative_intensity": null, "raman_active": true, "kinetic_energy": "F 100%"}, {"frequency_cm-1": 304, "symmetry": "Ag", "relative_intensity": null, "raman_active": true, "kinetic_energy": "F 100%"}, {"frequency_cm-1": 322, "symmetry": "Ag", "relative_intensity": null, "raman_active": true, "kinetic_energy": "F 100%"}, {"frequency_cm-1": 353, "symmetry": "Au", "relative_intensity": 22, "raman_active": false, "kinetic_energy": "F 41%, Mg 39%, Fe 20%", "motion": "stretches Mg–F"}, {"frequency_cm-1": 361, "symmetry": "Au", "relative_intensity": 24, "raman_active": false, "kinetic_energy": "F 45%, Mg 33%, Fe 22%", "motion": "stretches Mg–F"}, {"frequency_cm-1": 422, "symmetry": "Au", "relative_intensity": 8, "raman_active": false, "kinetic_energy": "Mg 40%, Fe 39%, F 21%", "motion": "stretches Fe–F"}, {"frequency_cm-1": 445, "symmetry": "Ag", "relative_intensity": null, "raman_active": true, "kinetic_energy": "F 100%", "motion": "stretches Fe–F and Mg–F"}, {"frequency_cm-1": 537, "symmetry": "Au", "relative_intensity": 100, "raman_active": false, "kinetic_energy": "F 70%, Mg 26%", "motion": "stretches Mg–F"}, {"frequency_cm-1": 596, "symmetry": "Ag", "relative_intensity": null, "raman_active": true, "kinetic_energy": "F 100%", "motion": "stretches Fe–F and Mg–F"}, {"frequency_cm-1": 616, "symmetry": "Au", "relative_intensity": 66, "raman_active": false, "kinetic_energy": "F 64%, Fe 36%", "motion": "stretches Fe–F"}, {"frequency_cm-1": 620, "symmetry": "Au", "relative_intensity": 68, "raman_active": false, "kinetic_energy": "F 62%, Fe 38%", "motion": "stretches Fe–F"}]}, "ground_state": {"method": "r²SCAN+U", "program": "dft", "energy_above_hull_meV_per_atom": 23, "magnetic_order": "antiferromagnetic"}, "notes_on_the_results": {"notes": ["The Born charges, as means over directions and each element's atoms, are 2.55 for Mg, 3.45 for Fe and −1.00 for F. A line's dipole needn't follow from the mean Born charges, since their principal values run from −1.99 to −0.39 for F.", "The remaining notes are on the crystal's structure and ground state.", "The crystal's relaxation began in space group R-3 with 8 atoms in the primitive cell, and didn't keep that symmetry."]}, "run_times": {"this_property": ["r²SCAN+U finite-difference Γ-point phonons with their ground state (16 atoms, 200 k-points, spin-polarised): 4.3 min on 16 vCPUs (AMD EPYC).", "r²SCAN+U single point with Berry-phase polarisation, 25 runs (16 atoms, 280 k-points, spin-polarised): 21 to 85 s each on 16 vCPUs, summing to 23 min.", "HSE06 single point (16 atoms, 48 k-points, spin-polarised): 5.6 min on 16 vCPUs (Intel Xeon).", "HSE06 DFPT permittivity and Born charges with their ground state (16 atoms, 48 k-points, further k-points of its own for the field's response, spin-polarised): 15 min on 32 vCPUs (Intel Xeon).", "Together these used 17 vCPU-hours."]}}